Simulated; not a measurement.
{"material": "amorphous Ca₀.₇Si₀.₃O₁.₃ on GaN", "family": "amorphous insulators on GaN and silicon carbide", "design": {"channel": "GaN", "host": "Ca", "guest": "Si", "share": 0.3, "nitrogen": 0}, "what": "one cell of amorphous Ca₀.₇Si₀.₃O₁.₃", "formula": "Ca35O65Si15", "method": "Quenched from the melt with the learned potential PET-MAD, which also gave the vibrations, and relaxed with its cell in r²SCAN (our DFT code). The gap with vibrations is from one snapshot, so its difference from the gap at rest is noisy. A gap is at Γ. It passes over one filled level for every 20 anions, and up to as many empty ones that are spread over fewer than ten atoms. Our DFT code is version 0.2.0, and VASP is version 6.6.1, in our patched build r10. PET-MAD gives forces in two ways, as the gradient of its energy and by a quicker direct prediction, which needn't agree with it. This cell was quenched with the gradient, and the glasses in the method's own check against measurements with the direct forces. The optical permittivity is from r²SCAN in VASP.", "check_against_measurements": {"summary": "Barriers for holes were compared with 18 photoemission values from three groups, mostly of simple oxides on GaN. A change of insulator within one group's values was 0.63 eV off, against 1.03 eV for predicting no change, but among the metal oxides alone it was hardly better than predicting no change. Barriers for electrons failed the same check (1.6 eV off, no better than no change), and oxynitrides, the interface's own dipole and the other properties are unchecked.", "properties": {"barrier for holes": {"bar": "missed, with an error in a change of 0.63 eV, where 0.5 was allowed and predicting no change gives 1.03", "least_change_taken_as_resolved": "0.65 eV"}}, "failed": {"barrier for electrons": "an error in a change of 1.63 eV, against a bar of 0.50 and 1.60 for predicting no change"}}, "known_limit": "Against 12 measured cases on GaN and SiC, ten of this method's conduction edges were within about 0.8 eV, as often high as low. MgO's was about 3 eV too low, and that of an oxide of Al and Ti 1.5 eV too high. So a change in the barrier for electrons between insulators was no better than predicting none.", "caveats": ["By our own rule, a cell is partly crystallised if its cations' strongest Bragg peak is over half a perfect crystal's. Glassy ones have 0.15 to 0.4 of it, and some lie between.", "The hybrid's gaps of these glasses can miss those of real films by about 2 eV either way. Silica's is 9.9 eV against a measured 8.9 (Afanas'ev and Stesmans, 2000), and MgO's barriers on GaN are 2.3 eV for holes and 0.1 for electrons, against a measured 1.2 and 2.8 (Supardan and colleagues, 2019)."], "quench_ps": 14.7, "partly_crystallised": false, "density_g_cm3": 2.925, "optical_permittivity_zz": 2.877, "gap_ev": {"r2scan": 3.911, "hse06": 4.898, "dielectric_dependent_pbe0": 6.497, "dielectric_dependent_pbe0_with_vibrations": 6.068}, "cations": {"Ca": {"anions_around": 5.8, "median_bond_angstrom": 2.376}, "Si": {"anions_around": 4.0, "median_bond_angstrom": 1.634}}, "largest_force_left_ev_angstrom": 0.05, "structure_from_learned_potential": {"lattice_angstrom": [[11.795, 0.0, 0.0], [0.0, 11.795, 0.0], [0.0, 0.0, 11.795]], "sites_fractional": [["O", 0.0573, 0.3153, 0.4001], ["Ca", 0.7775, 0.81, 0.9075], ["Si", 0.0226, 0.3763, 0.5235], ["O", 0.1441, 0.642, 0.3373], ["Si", 0.553, 0.8116, 0.0209], ["O", 0.0697, 0.0837, 0.3896], ["Si", 0.6448, 0.9042, 0.3819], ["Ca", 0.42, 0.4571, 0.4851], ["O", 0.4963, 0.6925, 0.0578], ["O", 0.3517, 0.0415, 0.5229], ["O", 0.1008, 0.9685, 0.8336], ["O", 0.7535, 0.8192, 0.3905], ["O", 0.6641, 0.6777, 0.6209], ["O", 0.8076, 0.5275, 0.3641], ["O", 0.8914, 0.6109, 0.1444], ["Ca", 0.1789, 0.9336, 0.3253], ["Si", 0.2135, 0.0459, 0.8249], ["O", 0.5626, 0.1525, 0.1017], ["O", 0.0473, 0.4615, 0.1382], ["Si", 0.9867, 0.9053, 0.1325], ["Ca", 0.1073, 0.3682, 0.9812], ["Ca", 0.7638, 0.5074, 0.5754], ["Ca", 0.1915, 0.1326, 0.1042], ["Si", 0.6724, 0.502, 0.3353], ["Ca", 0.6119, 0.605, 0.7803], ["O", 0.679, 0.4169, 0.7524], ["Ca", 0.6641, 0.2827, 0.0009], ["Ca", 0.529, 0.1016, 0.5305], ["Ca", 0.9656, 0.6366, 0.393], ["Si", 0.3628, 0.4853, 0.7455], ["O", 0.3747, 0.8211, 0.6068], ["O", 0.2907, 0.0602, 0.938], ["O", 0.2585, 0.3078, 0.0854], ["O", 0.9113, 0.5801, 0.7006], ["O", 0.2804, 0.4363, 0.847], ["Ca", 0.0239, 0.9484, 0.6357], ["O", 0.1793, 0.1773, 0.7852], ["O", 0.2939, 0.0623, 0.2437], ["O", 0.9688, 0.1455, 0.7188], ["Ca", 0.1975, 0.4214, 0.253], ["O", 0.0177, 0.2167, 0.2172], ["Ca", 0.6422, 0.5456, 0.0607], ["O", 0.4814, 0.9225, 0.0641], ["O", 0.1154, 0.9498, 0.128], ["Ca", 0.8579, 0.4138, 0.1876], ["O", 0.1021, 0.6977, 0.7095], ["O", 0.783, 0.4185, 0.0219], ["O", 0.5329, 0.8488, 0.3264], ["Ca", 0.687, 0.2071, 0.3036], ["Ca", 0.2299, 0.6738, 0.5222], ["Ca", 0.9253, 0.0435, 0.8846], ["Ca", 0.3039, 0.1772, 0.3939], ["O", 0.9564, 0.8394, 0.2495], ["O", 0.0255, 0.3481, 0.8129], ["O", 0.1816, 0.8951, 0.5314], ["Ca", 0.7737, 0.7338, 0.2195], ["O", 0.6883, 0.0109, 0.3041], ["Ca", 0.1078, 0.5034, 0.7206], ["Ca", 0.4774, 0.0275, 0.2321], ["O", 0.608, 0.4813, 0.4536], ["O", 0.4241, 0.5966, 0.7984], ["Si", 0.5846, 0.3181, 0.7305], ["Si", 0.2028, 0.6754, 0.2183], ["O", 0.5588, 0.83, 0.8819], ["O", 0.6632, 0.3896, 0.2522], ["Ca", 0.4622, 0.3191, 0.203], ["Ca", 0.5465, 0.0462, 0.9142], ["O", 0.2896, 0.5162, 0.6348], ["O", 0.461, 0.3907, 0.702], ["O", 0.6274, 0.6064, 0.2556], ["O", 0.3391, 0.3552, 0.3488], ["O", 0.9091, 0.0266, 0.1542], ["Si", 0.2996, 0.9354, 0.5905], ["O", 0.614, 0.9343, 0.5136], ["Ca", 0.3842, 0.296, 0.9388], ["O", 0.0622, 0.5059, 0.5186], ["Ca", 0.3837, 0.7877, 0.7962], ["O", 0.8931, 0.3552, 0.5572], ["O", 0.104, 0.6857, 0.1183], ["Si", 0.0008, 0.1955, 0.356], ["O", 0.0015, 0.1763, 0.0079], ["O", 0.2691, 0.7556, 0.9353], ["O", 0.2913, 0.9807, 0.7269], ["Si", 0.9665, 0.7036, 0.6775], ["O", 0.9498, 0.7476, 0.547], ["Ca", 0.8821, 0.9772, 0.374], ["O", 0.8051, 0.2115, 0.1367], ["O", 0.6796, 0.8247, 0.0786], ["Ca", 0.7711, 0.8336, 0.5914], ["O", 0.3921, 0.6337, 0.4331], ["Ca", 0.851, 0.4942, 0.8683], ["O", 0.8678, 0.1827, 0.3843], ["O", 0.5049, 0.1734, 0.3599], ["O", 0.7378, 0.0261, 0.9196], ["O", 0.2903, 0.5768, 0.1771], ["O", 0.1039, 0.3046, 0.6153], ["Ca", 0.7141, 0.0186, 0.106], ["Ca", 0.8231, 0.1791, 0.5922], ["Ca", 0.4477, 0.6867, 0.2576], ["Ca", 0.3539, 0.5801, 0.9921], ["O", 0.5507, 0.2367, 0.8393], ["Ca", 0.0846, 0.7686, 0.8985], ["O", 0.7296, 0.6328, 0.9132], ["O", 0.022, 0.5722, 0.9476], ["Si", 0.0111, 0.5851, 0.085], ["O", 0.9402, 0.8609, 0.0116], ["O", 0.6249, 0.2365, 0.6264], ["Si", 0.9301, 0.1619, 0.1227], ["Si", 0.064, 0.2424, 0.7351], ["Ca", 0.2898, 0.889, 0.062], ["O", 0.2745, 0.7918, 0.2295], ["O", 0.8631, 0.9975, 0.5587], ["Ca", 0.5215, 0.7399, 0.5129], ["O", 0.9107, 0.8083, 0.7542], ["O", 0.4997, 0.4142, 0.031]]}, "structure_after_r2scan": {"lattice_angstrom": [[11.776, 0.038, 0.224], [0.038, 11.679, -0.06], [0.224, -0.06, 11.827]], "sites_fractional": [["O", 0.0577, 0.3177, 0.3991], ["Ca", 0.7826, 0.8105, 0.9106], ["Si", 0.0281, 0.3797, 0.525], ["O", 0.1383, 0.6413, 0.3325], ["Si", 0.553, 0.8111, 0.0211], ["O", 0.0649, 0.0847, 0.3925], ["Si", 0.6407, 0.9028, 0.3869], ["Ca", 0.4143, 0.4519, 0.4796], ["O", 0.4971, 0.69, 0.0562], ["O", 0.3507, 0.0352, 0.5146], ["O", 0.1039, 0.9678, 0.8324], ["O", 0.7503, 0.8165, 0.3936], ["O", 0.6646, 0.6785, 0.6263], ["O", 0.8056, 0.5286, 0.3657], ["O", 0.8913, 0.612, 0.1438], ["Ca", 0.1787, 0.9341, 0.3272], ["Si", 0.2168, 0.045, 0.8208], ["O", 0.5626, 0.1515, 0.1051], ["O", 0.0476, 0.4606, 0.132], ["Si", 0.9878, 0.9032, 0.1356], ["Ca", 0.1132, 0.3652, 0.9758], ["Ca", 0.7634, 0.5089, 0.5776], ["Ca", 0.1925, 0.1326, 0.1054], ["Si", 0.6703, 0.508, 0.3391], ["Ca", 0.6159, 0.611, 0.7896], ["O", 0.6772, 0.4177, 0.7541], ["Ca", 0.6683, 0.2779, 0.9979], ["Ca", 0.5235, 0.1044, 0.5343], ["Ca", 0.958, 0.6494, 0.3866], ["Si", 0.3645, 0.4828, 0.7456], ["O", 0.3756, 0.8125, 0.5999], ["O", 0.2923, 0.0603, 0.9323], ["O", 0.2609, 0.307, 0.0833], ["O", 0.9083, 0.5839, 0.7024], ["O", 0.2798, 0.4382, 0.8501], ["Ca", 0.0215, 0.9508, 0.6319], ["O", 0.1821, 0.1769, 0.7806], ["O", 0.2925, 0.0654, 0.2449], ["O", 0.9723, 0.1442, 0.7169], ["Ca", 0.1929, 0.4225, 0.2516], ["O", 0.0175, 0.2167, 0.2188], ["Ca", 0.6421, 0.5423, 0.0646], ["O", 0.4781, 0.9222, 0.0656], ["O", 0.116, 0.9491, 0.1299], ["Ca", 0.8571, 0.4143, 0.187], ["O", 0.0999, 0.7004, 0.7059], ["O", 0.7844, 0.4156, 0.0224], ["O", 0.5314, 0.8464, 0.3304], ["Ca", 0.683, 0.2103, 0.3095], ["Ca", 0.2229, 0.6695, 0.5187], ["Ca", 0.9291, 0.0445, 0.8848], ["Ca", 0.2963, 0.1785, 0.3982], ["O", 0.9551, 0.8367, 0.2524], ["O", 0.0271, 0.3481, 0.8114], ["O", 0.1824, 0.8903, 0.53], ["Ca", 0.7705, 0.7388, 0.2161], ["O", 0.6856, 0.0103, 0.3087], ["Ca", 0.1092, 0.5067, 0.7235], ["Ca", 0.4757, 0.0251, 0.2379], ["O", 0.6023, 0.4973, 0.4595], ["O", 0.4278, 0.5945, 0.7951], ["Si", 0.5866, 0.3162, 0.7309], ["Si", 0.2008, 0.675, 0.2142], ["O", 0.5633, 0.8285, 0.8821], ["O", 0.6602, 0.393, 0.2585], ["Ca", 0.4569, 0.3136, 0.1981], ["Ca", 0.5498, 0.045, 0.9186], ["O", 0.293, 0.5127, 0.6367], ["O", 0.4593, 0.3806, 0.7062], ["O", 0.6275, 0.6116, 0.2584], ["O", 0.3317, 0.3543, 0.3449], ["O", 0.9093, 0.0256, 0.1592], ["Si", 0.3013, 0.9284, 0.5851], ["O", 0.6084, 0.9345, 0.5184], ["Ca", 0.3881, 0.2962, 0.9351], ["O", 0.0704, 0.5091, 0.5216], ["Ca", 0.3903, 0.789, 0.7891], ["O", 0.8984, 0.3596, 0.5636], ["O", 0.1058, 0.6857, 0.1142], ["Si", 0.9981, 0.198, 0.3577], ["O", 0.0056, 0.1742, 0.0099], ["O", 0.2726, 0.7558, 0.9292], ["O", 0.2962, 0.9778, 0.7214], ["Si", 0.9645, 0.7073, 0.6769], ["O", 0.9486, 0.7509, 0.5476], ["Ca", 0.8773, 0.9789, 0.3757], ["O", 0.806, 0.2121, 0.1409], ["O", 0.6767, 0.8279, 0.079], ["Ca", 0.7657, 0.8374, 0.5943], ["O", 0.3858, 0.627, 0.4261], ["Ca", 0.8544, 0.4919, 0.8685], ["O", 0.864, 0.1876, 0.3875], ["O", 0.5004, 0.1771, 0.365], ["O", 0.7411, 0.0311, 0.9244], ["O", 0.2902, 0.5752, 0.1728], ["O", 0.1092, 0.3024, 0.6108], ["Ca", 0.7153, 0.0215, 0.1099], ["Ca", 0.8245, 0.1823, 0.595], ["Ca", 0.4441, 0.6873, 0.2556], ["Ca", 0.3533, 0.5818, 0.9884], ["O", 0.5566, 0.2312, 0.8384], ["Ca", 0.0884, 0.7701, 0.8943], ["O", 0.7336, 0.6327, 0.9199], ["O", 0.0243, 0.5739, 0.9436], ["Si", 0.0122, 0.5856, 0.0813], ["O", 0.9423, 0.8583, 0.0158], ["O", 0.6294, 0.2376, 0.6231], ["Si", 0.9318, 0.1611, 0.1257], ["Si", 0.0675, 0.2414, 0.7314], ["Ca", 0.2893, 0.8885, 0.0581], ["O", 0.2728, 0.7919, 0.2259], ["O", 0.8604, 0.9994, 0.5593], ["Ca", 0.5258, 0.719, 0.5073], ["O", 0.9094, 0.8155, 0.7544], ["O", 0.5033, 0.4106, 0.0293]]}, "run_times": ["r²SCAN and HSE06 on the channel's crystal in our DFT code (4 atoms): 11 s on 16 vCPUs (Intel Xeon).", "melt and quench of the insulator on the channel with PET-MAD, 10 runs (292 atoms): 948 to 1,615 s each on 16 vCPUs (AMD EPYC, Intel Xeon).", "r²SCAN relaxation of the stack in our DFT code, 10 runs (382 atoms): 313 to 1,161 s each on 16 vCPUs (Intel Xeon).", "melt, quench and vibrations of the glass with PET-MAD, on its energy's gradient, 6 runs (115 atoms): 4,352 to 6,070 s each on 4 vCPUs (AMD EPYC).", "r²SCAN relaxation of the glass in our DFT code, 6 runs (115 atoms): 104 to 885 s each on 16 vCPUs (AMD EPYC, Intel Xeon).", "levels of the glass in our DFT code, once with HSE06 and twice with dielectric-dependent PBE0, 6 runs (115 atoms): 193 to 770 s each on 16 vCPUs (AMD EPYC, Intel Xeon)."]}